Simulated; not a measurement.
{"formula": "Mg2Ge", "space_group": "Fm-3m", "property": "an insulator's gap by self-consistent GW, with excitons in the screening", "method": {"name": "QSGW with the vertex, starting from the crystal as relaxed in r²SCAN", "program": "VASP 6.6.1; our DFT code", "as_run": ["QSGW with the vertex, by VASP on top of our DFT code's G₀W₀, on the structure that r²SCAN relaxed in our DFT code, without spin–orbit coupling or phonons. Starting from HSE06, the levels and orbitals are iterated in both G and the screening, first plainly and then with the attraction between electrons and holes in the screening."], "by_quantity": ["band gap, least direct gap: QSGW with the vertex"], "in_general": "Quasiparticle self-consistent GW, with a vertex that adds the attraction between electrons and holes to its screening, and so removes most of plain QSGW's excess. A like method missed measured gaps by 0.3 eV on average over 101 crystals (Großmann and colleagues, 2025). Spin–orbit coupling and phonons, which both narrow gaps, are left out. Our DFT code calculates the first step and VASP the further cycles. Our own scripts extrapolate the first step in plane waves and k-points, add the cycles' change, corrected for their coarse mesh, and interpolate onto denser bands."}, "notes": ["QSGW with the vertex, by VASP on top of our DFT code's G₀W₀, on the structure that r²SCAN relaxed in our DFT code, without spin–orbit coupling or phonons. Starting from HSE06, the levels and orbitals are iterated in both G and the screening, first plainly and then with the attraction between electrons and holes in the screening.", "The attraction between electrons and holes makes the electrons screen more strongly, and that is what narrows the gap."], "structure": {"cell": {"a": 6.367}, "sites": [["Mg", "8c", 0.25, 0.25, 0.25], ["Ge", "4a", 0, 0, 0]], "relaxed_in": "r²SCAN", "starting_structure": "a measured one from the Crystallography Open Database"}, "values": {"band_gap_by_QSGW_with_the_vertex_in_eV": 0.74, "least_direct_gap_by_QSGW_with_the_vertex_in_eV": 1.82}, "notes_on_the_results": {"notes": ["Band gap by QSGW with the vertex: 0.74 eV, indirect, from Γ to X. The least direct gap is 1.82 eV, at Γ.", "Between the two edge states HSE06 gives a gap of 0.51 eV, one step of GW from it gives 0.82, QSGW gives 0.87 and QSGW with the vertex gives 0.74."], "on_the_method": {"caveats": ["The vertex's step is from 27 k-points, with 9 filled bands and 41 empty ones. The numerical error is about ±0.10 eV, its largest part from the first step's extrapolations."], "uncertainty_of_the_calculation": {"band gap": "0.1 eV"}}}, "run_times": {"this_calculation": ["Our DFT code, G₀W₀@HSE06 quasiparticle energies with their ground state, 3 runs (3 atoms, 164 bands, 100 eV screening cutoff): from 10 s (2×2×2 k-mesh) to 3.0 min (6×6×6 k-mesh) on 4 vCPUs (Intel Xeon), summing to 3.8 min.", "Our DFT code, G₀W₀@HSE06 quasiparticle energies with their ground state, 3 runs (3 atoms, 2×2×2 k-mesh): from 47 s (631 bands, 260 eV screening cutoff) to 16 min (2,171 bands, 600 eV screening cutoff) on 16 vCPUs (Intel Xeon), summing to 20 min.", "Our DFT code, r²SCAN single point with band energies (3 atoms, 7×7×7 k-mesh, bands at 13 k-points): 4 s on 4 vCPUs (Intel Xeon)."]}}